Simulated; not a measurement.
{"formula": "Ag2TeO5", "space_group": "Cc", "property": "orbital make-up of the electronic states", "method": {"name": "r²SCAN, with Löwdin's projections of the states", "program": "our DFT code", "known_error": "In our tests on 61 crystals, our DFT code and VASP agreed within 0.05 eV on a centre and 1 point on a share nine times in ten, but another choice of orbitals often changes a share by 10 to 60% of itself, and typically moves a centre by 0.1 eV, or by 0.3 for an early metal's d and 0.7 for a metal's p."}, "notes": ["Our DFT code projects the states on free atoms' orbitals, made orthogonal by Löwdin's method, and our own script averages over energy, so counts and shares are approximate.", "A shell's centre is the mean energy of the middle 80% of its filled states, over all its element's atoms, and its marks are the means around their 10% and 90% points. Its count includes its share of the bonds, so a formally empty shell has one too.", "What a shell has below the lowest energy that is counted, as in the 2s bands of N, O and F, is left out, so its count can be short.", "Energies are from the valence-band top, and states are counted down to −12 eV, or −17 for Te 5s. A shell may have gaps between its marks, so its centre is a mean and needn't be a level. Weight in a distant band can pull a mark far out, and the centre too.", "The shares of the highest filled and the lowest empty state are means over any states that are degenerate with them. Those within 0.3 eV can differ, since a flatter band nearby can outweigh that state.", "The rest of the states lies in shells that aren't named, such as most elements' outer s, or in no orbital, as between the atoms. Most metals' empty p shells aren't projected on, so their neighbours' counts and shares take in part of that weight.", "These states are calculated without spin–orbit coupling, which would split Te 5p."], "structure": {"cell": {"a": 11.803, "b": 5.994, "c": 7.275, "beta": 122.44}, "sites": [["Ag", "4a", 0, 0.0515, 0], ["Ag", "4a", 0.18, 0.4307, 0.4738], ["Te", "4a", 0.3613, 0.003, 0.3505], ["O", "4a", 0.0461, 0.3801, 0.0425], ["O", "4a", 0.1825, 0.0998, 0.6638], ["O", "4a", 0.3148, 0.3118, 0.3666], ["O", "4a", 0.3647, 0.1193, 0.0995], ["O", "4a", 0.4353, 0.2642, 0.8248]], "relaxed_in": "r²SCAN", "starting_structure": "a calculated one from the Alexandria database"}, "values": {"filled_shells": {"Ag 4d": {"electrons_per_atom": 9.5, "centre_eV": -2.82, "lower_mark_eV": -5.6, "upper_mark_eV": -0.8}, "Te 5s": {"electrons_per_atom": 0.7, "centre_eV": -10.32, "lower_mark_eV": -11.3, "upper_mark_eV": -6.1}, "Te 5p": {"electrons_per_atom": 1.3, "centre_eV": -6.18, "lower_mark_eV": -8.1, "upper_mark_eV": -3.0}, "O 2p": {"electrons_per_atom": 5.0, "centre_eV": -3.36, "lower_mark_eV": -6.8, "upper_mark_eV": -1.0}}, "shares_within_0.3_eV_of_the_valence_band_top_percent": {"Ag 4d": 52, "O 2p": 43, "the rest": 5}, "shares_within_0.3_eV_of_the_conduction_band_bottom_percent": {"O 2p": 55, "Ag 4d": 38, "Te 5p": 1, "the rest": 5}, "shares_of_the_highest_filled_state_percent": {"Ag 4d": 52, "O 2p": 43, "the rest": 5}, "shares_of_the_lowest_empty_state_percent": {"O 2p": 54, "Ag 4d": 39, "Te 5p": 2, "the rest": 5}}, "ground_state": {"method": "r²SCAN", "program": "our DFT code", "energy_above_hull_meV_per_atom": 41, "magnetic_order": "none"}, "notes_on_the_results": {"notes": ["The remaining notes are on the crystal's structure and ground state.", "At its size, the gap in r²SCAN is typically 20 to 40% too narrow, by our tests, and can be under half the real one."]}, "run_times": {"this_property": ["Our DFT code, r²SCAN single point with density of states (16 atoms, 7×7×7 k-mesh, 12×12×12 k-mesh for the density of states): 1.9 min on 16 vCPUs (AMD EPYC)."]}}